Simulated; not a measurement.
{"property": "adsorption energy", "adsorbate": "AlHMe2", "adsorbate_name": "hydridodimethylaluminium", "adsorbate_formula": "C2H7Al", "surface": "bare anatase TiO₂(101)", "series": ["Adsorption of compounds of Al on bare anatase TiO₂(101), changing the ligands", "Adsorption of AlHMe2 on bare oxides, changing the oxide"], "definition": "The energy of the slab with one adsorbate, less those of the relaxed clean slab and the free adsorbate, so that a negative one means binding. It has no zero-point, thermal or spin–orbit term.", "method": "Plane-wave PAW DFT, with a dipole correction and Gaussian smearing of 0.01 eV, extrapolated to none. r²SCAN+rVV10 relaxed the slabs at a cutoff of 570 eV with the Γ point. rev-vdW-DF2, RPBE-D3, HSE06-D3 and ωB97M-V are self-consistent single points on those structures, at 510 eV (570 for ωB97M-V). D3 is the dftd3 library's, with zero damping for RPBE and Becke–Johnson damping for HSE06. The free adsorbate is in a box, at Γ, relaxed from a conformer that the learned potential OrbMol chose. The DFT code's cutoffs are the middle of a smooth edge, and its single points have its search for lower electronic states. The slab's runs have no spin, and that with the adsorbate was tested for a magnetic state. Another of this case's structures may have a partly filled band, so this one and the clean slab also had single points with a Γ-centred 3×3 mesh. Those move its energy in r²SCAN+rVV10 only by 0.01 eV (0% of the first value), and the first mesh's values are kept. The lowest few structures were ranked again on the denser mesh, which gives the other relaxed structures' energies.", "slab": "The slab was cut from the bulk crystal, with 4 corrugated layers, of which the lowest is held. Its back is bare and relaxed. Its cell has 96 O and 48 Ti, and one adsorbate on one side, which is 0.86 per nm².", "search": "The learned potential PET-MAD with D3 proposed poses from 80 starts and 48 further moves. DFT took a few steps in 10 trials, and went on to relax 6. The search was for the whole molecule, and didn't look for its reactions, whose products may lie much lower. Starts were put in contact, so a barrier may lie between the gas and a structure here.", "known_errors": "Against 25 measured energies of small molecules on bare MgO, TiO₂ and ZnO, r²SCAN+rVV10 passed our check. It missed them by 0.12 eV on average (20% of their mean), always binding too strongly, and changes between like cases by 0.08 eV (23%). The other methods' errors in the energies were 9% in rev-vdW-DF2, 17% in RPBE-D3, 24% in HSE06-D3 and 19% in ωB97M-V. None of those adsorbates had Al, so this case counts as unchecked. In 76 adsorptions of molecules on silicon and, less often, its oxide and nitride, mostly weak ones, the mean differences from our values corrected to CCSD(T) were 8% (0.05 eV) for r²SCAN+rVV10, 10% for rev-vdW-DF2, 12% for ωB97M-V, 15% for RPBE-D3 and 17% for HSE06-D3. In 70 random cases, two searches that were at least as thorough as this one differed by over 0.05 eV in five (by up to 1.2 eV, or about 50%), and in a sixth only one of them found a minimum with the molecule whole. So a lower structure is missed in a few per cent or more. In 25 cases, 1.3 to 2 times the area moved the energy by 0.02 eV on average (1%), and 0.19 at most. In 27 cases on nine crystalline faces, a slab half as thick again moved it by 0.01 eV on average (1%) and 0.08 at most, but on rutile TiO₂(110) the thickness moved it by up to 0.3 eV (12%).", "notes": ["The energies count from a single molecule, but its vapour can be largely dimers or larger clusters, from which it would bind less strongly."], "adsorption_energy_eV": {"r²SCAN+rVV10": -2.0, "rev-vdW-DF2": -1.74, "RPBE-D3": -1.69, "HSE06-D3": -2.18, "ωB97M-V": -1.96}, "agreement": "The 5 functionals agree on the sign. They span 0.49 eV, or 25% of r²SCAN+rVV10's value.", "log10_of_the_desorption_rate_per_s": {"about": "Only an estimate, which takes the binding energy for the barrier. Its prefactor of 1e16 per second is assumed, and could be off by two or three powers of ten. Each 0.1 eV of error in the energy is about another, and r²SCAN+rVV10 mostly binds too strongly, so the true rate is probably higher, and may lie outside the range. A reaction may come first.", "150 °C": {"r²SCAN+rVV10": -8, "range_over_the_functionals": [-10, -4]}, "300 °C": {"r²SCAN+rVV10": -2, "range_over_the_functionals": [-3, 1]}}, "in_r²SCAN+rVV10": {"geometry": {"about": "A bond here is a distance within 0.4 Å of the sum of two covalent radii, or 0.3 Å with H.", "binding": "Its Al is bonded to 1 O of the surface; 1 of its H is bonded to 1 Ti of the surface.", "bonds_to_the_surface": {"adsorbate Al (which had bonds to 2 C and 1 H) to surface O (which had bonds to 2 Ti)": {"ang": [1.83], "bond_index_ICOBI": [0.52]}, "adsorbate H (which had bonds to 1 Al) to surface Ti (which had bonds to 5 O)": {"ang": [1.88], "bond_index_ICOBI": [0.36]}}, "height_of_its_lowest_Al_over_the_outermost_O_ang": 1.8, "its_most_changed_bonds_free_and_adsorbed_ang": {"Al–H": [[1.591, 1.737]]}, "angles_free_and_adsorbed_deg": {"at its bonded Al": [[118.6, 119.0, 122.4], [109.1, 110.2, 122.6]]}, "largest_move_in_the_slab_but_for_H_ang": {"Ti": 0.14}, "shortest_distance_to_its_periodic_images_ang": 6.36}, "parts_of_the_energy_eV": {"straining_the_slab": 0.51, "straining_the_adsorbate": 0.56, "between_its_periodic_images_without_the_slab": -0.01, "joining_the_two_in_those_shapes": -3.06}, "rVV10's_term_within_the_whole_eV": -0.27, "bader_charges_e": {"net_on_the_adsorbate's_atoms": 0.24, "at_its_closest_bonds_before_and_after": {"adsorbate Al (which had bonds to 2 C and 1 H)": [2.32, 2.41], "surface O (which had bonds to 2 Ti)": [-1.04, -1.33], "adsorbate H (which had bonds to 1 Al)": [-0.77, -0.65], "surface Ti (which had bonds to 5 O)": [2.29, 2.29]}}, "dipole_of_the_free_adsorbate_debye": 0.69, "shift_of_the_vacuum_level_on_adsorption_eV": 0.19, "other_relaxed_structures": [{"binding": "1 of its C is bonded to 1 Ti of the surface; 1 of its H is bonded to 1 Ti of the surface; its Al is bonded to 2 O of the surface.", "closest_bonds": ["adsorbate C (which had bonds to 1 Al and 3 H) to surface Ti (which had bonds to 5 O), 2.23 Å", "adsorbate H (which had bonds to 1 Al) to surface Ti (which had bonds to 5 O), 1.85 Å"], "energy_from_the_same_zero_eV": -1.77}, {"binding": "It is split into CH4Al (bonded to the surface's O and Ti) and CH3 (bonded to the surface's O). Within the adsorbate 1 Al–C bond opened.", "energy_from_the_same_zero_eV": -1.62}], "structure": {"about": "In Å, from the slab's nearest atom, with z along the outward normal.", "cell_ang": [[11.325, 0.0, 0.0], [0.0, 10.247, 0.0], [0.0, 0.0, 34.0]], "adsorbate": ["Al 0.03 -0.59 1.73", "H -0.05 -2.16 0.98", "C -1.64 -0.20 2.66", "H -2.52 -0.25 2.01", "H -1.60 0.81 3.09", "H -1.79 -0.89 3.49", "C 1.78 -0.38 2.57", "H 2.21 0.61 2.36", "H 1.70 -0.47 3.66", "H 2.52 -1.11 2.23"], "nearest_atoms_of_the_slab": ["O 0.00 0.00 0.00", "Ti -0.04 -1.82 -0.86", "O -3.82 -0.10 -0.09", "O -1.95 -2.20 -0.77", "O 1.88 -2.20 -0.77", "O 3.75 -0.09 -0.09", "O -0.03 -3.63 -1.50", "Ti 3.76 -1.69 -0.96", "Ti -3.83 -1.69 -0.96", "Ti -0.03 1.08 -1.51", "Ti -1.95 -4.05 -1.51", "O -0.04 -0.70 -2.37", "Ti 1.89 -4.05 -1.51", "O -1.93 -5.21 -0.09", "O 1.87 -5.21 -0.09"]}}, "orbital_levels_from_the_vacuum_eV": {"about": "A thin slab's edges differ from a thick crystal's, and may be those of either face. An empty level within 1.2 eV of the vacuum is left out.", "r²SCAN+rVV10": {"clean_slab_over_the_whole_zone": {"highest_filled": -7.73, "lowest_empty": -4.96}, "free_adsorbate": {"highest_filled": -6.74, "lowest_empty": -1.21}, "clean_slab_on_the_mesh": {"highest_filled": -7.85, "lowest_empty": -4.96}, "with_the_adsorbate_on_the_mesh": {"highest_filled": -6.57, "lowest_empty": -5.16, "shares_of_those_on_the_adsorbate": [0.96, 0.0]}}, "HSE06": {"clean_slab_over_the_whole_zone": {"highest_filled": -8.46, "lowest_empty": -4.55}, "free_adsorbate": {"highest_filled": -7.38, "lowest_empty": -1.21}, "clean_slab_on_the_mesh": {"highest_filled": -8.58, "lowest_empty": -4.55}, "with_the_adsorbate_on_the_mesh": {"highest_filled": -7.17, "lowest_empty": -4.77, "shares_of_those_on_the_adsorbate": [0.96, 0.0]}}}, "runs_below": "They are those on the slab with its adsorbate, and any that ran out of memory. The references' had like inputs, and are left out with their warnings. The first steps were stopped after six on purpose, which the DFT code can call a failure.", "run_times": ["search for poses with the learned potential PET-MAD-S 1.6.0 and D3 (154 atoms): 1,329 s on 16 vCPUs (Intel Xeon).", "r²SCAN+rVV10 first steps from several poses in the DFT code, 3 runs (154 atoms): 220 to 504 s each on 8 vCPUs (AMD EPYC).", "r²SCAN+rVV10 relaxation, 6 runs (154 atoms): 152 to 596 s each on 8 vCPUs (AMD EPYC, Intel Xeon).", "run in the DFT code that needed more memory, 3 runs: 180 to 2,400 s each on 8 vCPUs (AMD EPYC, Intel Xeon).", "r²SCAN+rVV10 single point, 6 runs (154 atoms): 161 to 870 s each on 16 vCPUs (AMD EPYC, AMD EPYC 9755, Intel Xeon).", "r²SCAN+rVV10 single point, 2 runs (154 atoms): 470 to 925 s each on 8 vCPUs (Intel Xeon).", "rev-vdW-DF2 and RPBE single points (154 atoms): 97 s on 8 vCPUs (Intel Xeon).", "HSE06 single point (154 atoms): 2,257 s on 8 vCPUs (Intel Xeon).", "ωB97M-V single point (154 atoms): 1,621 s on 16 vCPUs (Intel Xeon)."]}